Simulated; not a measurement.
{"formula": "BePH", "space_group": "C2/m", "property": "relaxed structure and formation energy", "method": {"name": "r²SCAN+rVV10", "program": "dft", "known_error": "On layered crystals in our tests, it missed measured formation enthalpies by 0.08 eV per atom and volumes by 1.9% on average. Its competing phases and elements may have used any of our builds. Put on one zero, their energies agreed within 0.13 meV per atom in nine of ten, but about one magnetic run in fifty ended in another state."}, "notes": ["A learned potential took the relaxation's first steps, and DFT finished it. No distortion of lower symmetry was looked for, except any that an order of spins or orbitals brings, so the crystal may be unstable against one.", "The hull is built from a list of measured and predicted phases of these elements, in the same method. Most of those were relaxed by a learned potential and then loosely by DFT, which in a few left the potential's cell as it was.", "The formation energy leaves out zero-point energy, which matters with so much hydrogen.", "The formation energy is relative to hcp Be, black P (measured enthalpies usually start from red P or else from white P, which lies higher) and H₂ molecules.", "Our list of phases has no other structure of this formula, so none was compared.", "The gap in r²SCAN+rVV10 is typically 20 to 30% too narrow, by our tests."], "values": {"formation_energy_eV_per_atom": -0.182, "energy_above_hull_meV_per_atom": 67, "cohesive_energy_eV_per_atom": 3.44, "band_gap_eV": 1.82, "gap_is_direct": false, "least_direct_gap_eV": 1.94, "density_g_per_cm3": 1.79, "volume_Å3_per_atom": 12.7, "magnetic_order": "none", "dimensions_of_bonding": 2, "is_polar": false, "nearest_neighbours_Å": {"P–H": 1.41, "Be–P": 2.17}, "neighbours": {"Be": "4 P (2 at 2.17 and 2 at 2.20 Å) [BeP₄, with angles of 88, 108, 115 and 117°]", "P": "1 H at 1.41 Å and 4 Be (2 at 2.17 and 2 at 2.20 Å)", "H": "1 P at 1.41 Å"}, "shortest_distances_of_other_pairs_Å": {"Be–Be": 2.35}, "lowest_mixture_of_other_formulas": [{"formula": "BeH2", "space_group": "Ibam", "share_of_atoms": 0.5, "formation_energy_eV_per_atom": -0.096, "structure_is_from": "the Materials Project"}, {"formula": "BeP2", "space_group": "C2/c", "share_of_atoms": 0.5, "formation_energy_eV_per_atom": -0.401, "structure_is_from": "the Materials Project"}], "energy_above_that_mixture_meV_per_atom": 67}, "structure": {"cell": {"a": 5.059, "b": 5.46, "c": 5.518, "beta": 90.7}, "sites": [["Be", "4g", 0, 0.2152, 0], ["P", "4i", 0.2934, 0, 0.7998], ["H", "4i", 0.227, 0, 0.5506]], "relaxed_in": "r²SCAN+rVV10", "before_relaxation": {"source": "a calculated one from the Alexandria database", "space_group": "C2/m", "cell": {"a": 5.005, "b": 5.508, "c": 6.187, "beta": 90.36}, "sites": [["Be", "4g", 0, 0.2126, 0], ["P", "4i", 0.2998, 0, 0.8223], ["H", "4i", 0.2277, 0, 0.5999]]}}, "notes_on_the_results": {"notes": ["The strongest bonds, judged by their lengths, form layers, and the shortest contact between those is H–H at 2.36 Å. Between atoms other than H it is P–P at 3.94 Å.", "No moments survive from a start with parallel spins.", "The band gap is indirect, from a point near k = (0.02, 0.13, 0.04) to a point near k = (0.06, 1, −0.01). The least direct gap lies at a point near k = (0, 0.04, 0.17). Here k is in the reciprocal axes of the conventional cell."]}, "run_times": {"relaxation_and_ground_state": ["The learned potential PET-MAD, first guess at the structure, which DFT may not use (6 atoms): 12 s on 4 vCPUs (AMD EPYC).", "r²SCAN+rVV10 single point (6 atoms, 100 k-points, spin-polarised): 8 s on 4 vCPUs (Intel Xeon).", "r²SCAN+rVV10 relaxation, 2 runs (6 atoms): 10 s (108 k-points, 8 steps) and 14 s (100 k-points, 11 steps) on 4 vCPUs (Intel Xeon).", "r²SCAN+rVV10 relaxation (6 atoms, 500 k-points, 8 steps): 5 s on 16 vCPUs (AMD EPYC).", "r²SCAN+rVV10 single point with band energies, 3 runs (6 atoms, 108 k-points): from 4 s (bands at 26 k-points) to 9 s (bands at 206 k-points) on 4 vCPUs (Intel Xeon), summing to 18 s.", "Together these used 5.5 vCPU-minutes."]}}